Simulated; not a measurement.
{"formula": "CoTa3S6", "space_group": "P6_322", "property": "magnetic moments under pressure", "method": {"name": "r²SCAN, from cells of slightly less and more volume with the shape and atoms relaxed, at 0 K", "program": "dft", "known_error": "In our tests of r²SCAN on three strongly magnetic metals, the net moment's fall with pressure was within 12% of the measured one in two of them, but three times too small in YFe₂, and in 29 crystals whose d ln m/d ln V was 1 or more, another meta-GGA found no magnetic order in half, and typically differed by a factor of two in the rest."}, "notes": ["The values leave out spin–orbit coupling.", "The remaining notes are on the crystal's structure and ground state.", "Without a U, r²SCAN can turn an insulating sulfide or selenide with moments into a metal, as r²SCAN did GaV₄S₈ in our tests, though most such metals had no gap in HSE06 either.", "r²SCAN can give a metal moments that are too large, or that the real one lacks, and can choose the wrong order."], "caution": "The crystal's structure or ground state is in some doubt; see the notes after the results.", "values": {"log_moment_slope_with_log_volume": 0.52, "hydrostatic_bulk_modulus_GPa": 86.6}, "structure": {"cell": {"a": 5.771, "c": 12.031}, "sites": [["Co", "2c", "1/3", "2/3", 0.25], ["Ta", "2a", 0, 0, 0], ["Ta", "4f", "1/3", "2/3", 0.5016], ["S", "12i", 0.0004, 0.3326, 0.1294]], "relaxed_in": "r²SCAN", "starting_structure": "a calculated one from the Materials Project"}, "ground_state": {"method": "r²SCAN", "program": "dft", "energy_above_hull_meV_per_atom": 0, "magnetic_order": "antiferromagnetic", "kind_of_order_is_decided_in_this_method": false}, "notes_on_the_results": {"notes": ["With 2% less and more volume (steps of 0.02 in ln V), and the shape and atoms relaxed, in the same magnetic order, the pressure changes by +1.82 and −1.65 GPa, which is a bulk modulus of 86.6 GPa. Each 1% of volume changes a by 0.23% and c by 0.54%.", "The integral of the spin density's size, which is 0.28 μB per atom, changes by −1.18% when squeezed and by +0.92% when stretched, so d ln m/d ln V is 0.52.", "The remaining notes are on the crystal's structure and ground state.", "The magnetic order is undecided, since the lowest states are too close to rank with confidence.", "In its magnetic order, a distortion shifts atoms by up to 0.01 Å, which is averaged out in the structure that is given."]}, "run_times": {"this_property": ["r²SCAN relaxation in a fixed cell, 6 runs (40 atoms, 120 k-points, spin-polarised): from 65 s (3 steps) to 3.8 min (5 steps) on 16 vCPUs (AMD EPYC), summing to 14 min."]}}